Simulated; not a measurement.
{"defect": "O in place of N", "place": "6.1 Å into the GaN from interface 2, the N face, (000-1), of GaN under Al₂O₃", "stack": "Al₂O₃ on GaN(0001)", "series": ["O on the N site of GaN in a stack of Al₂O₃ on GaN(0001), by its depth at interface 2, the N face, (000-1), of GaN under Al₂O₃"], "model": "The clean cell has 285 atoms and is 11.5 × 11.5 Å in the plane. It repeats 13 Å of GaN and 11 Å of amorphous Al₂O₃, with no vacuum. The cell is a periodic stack of 13 Å of GaN(0001), at its own r²SCAN lattice in the plane, and 11 Å of amorphous Al₂O₃, of about 3.2 g/cm³. The channel's two faces have 14 Ga–O, 12 N–Al, 3 N–H and 1 Ga–H bonds. The film has just enough oxygen to close every shell. The learned potentials NEP89 and PET-MAD melted the film and cooled it over about 110 ps, with restraints that kept the faces' chosen bonds, the layers and a small dipole, and hindered its crystallising. It was chosen from several such quenches for a clean gap and a weak field in the channel, in r²SCAN. r²SCAN made and undid 24 defects in it, to let it settle, and relaxed its atoms and its period. A real interface has many local structures, and this is only one model. The disorder of so small a cell leaves a built-in field of about 0.9 V/nm in the film, in HSE06, which shifts its levels with depth. The Al₂O₃ has partly ordered, following the crystal, with its O in five planes, so it is no true glass, though its band edges are taken as the glass's.", "method": "Plane-wave PAW DFT in our DFT code, with waves that fade out about a cutoff of 510 eV and end at 561, the one k-point (¼, ¼, ¼) and 0.01 eV of Gaussian smearing. The meta-GGA r²SCAN and the screened hybrid HSE06 each relaxed all the atoms, at a fixed lattice. The learned potential PET-MAD, which knows no charge, relaxed 52 starts near this site and proposed 14 forms. Rough neutral single points, and then the relaxed states' orbitals, suggested which charges could be stable with the Fermi level between about -0.2 and 3.5 eV on HSE06's scale below. No charge past ±4 was tried, nor past ±2 in a cell that differs from the clean one only by an O atom or an added H. r²SCAN relaxed the likeliest forms, and some that were built by rule, with the charge +1 or 0. In each charge that it held, it also relaxed any new form among the lowest two that another learned potential found from those forms and 32 or more distortions. That search had two rounds, whose starts and forms are counted together, repeats included. The second had more and other distortions, and handed up to twice as many forms to r²SCAN. HSE06 relaxed the lowest of them and further starts, with the charge +1, 0 or −1. Each charge's lowest state was then solved again, in every functional, with a free spin and a search for lower electronic states. A charge counts only if it stays at the defect. Its periodic images are removed by this study's own solution of Komsa and Pasquarello's model, with a Gaussian charge and a fitted dipole between layers of calculated permittivity, lined up at the far atoms. As a check, HSE06 relaxed each state again in a cell of twice the area, without that search. A layer's band edges are calculated apart, in the same functional on a k-mesh, and lined up by the potential at its inner atoms. They are the bulk material's, and lack a thin layer's confinement, though a monolayer's are those of the lone sheet. A crystal's have r²SCAN's shift from spin–orbit coupling, which nothing else has, and a glass's lie in the tails of its bands. No energy has vibrations or temperature.", "known_errors": "Against 10 measured levels of dangling bonds at Si and SiC under SiO₂, HSE06 was 0.58 eV off on average (28% of the gap). That failed our check, as it did no better between like cases than predicting no change. On Si its +1/0 levels were on average 0.31 eV too low (28%), and its 0/−1 levels 0.13 eV too high (12%). On SiC those of a C adatom over a second-layer C, which may not be the measured centre, were 2.01 eV too high (62%). On the hollow site, which was tried afterwards, its +1/0 level was 0.43 eV too low (13%), and its 0/−1 level 0.92 eV too high (28%). Against 46 measured levels of main-group defects in bulk crystals, placed in the middle of such stacks' channels, HSE06 gave a value for 43, and was 0.13 eV off on average (7% of the gap). That missed our marks, but beat predicting no change between like cases. Against 24 measured levels of transition metals placed likewise, HSE06 was 0.18 eV off on average (13% of the gap). That passed our check. Against 9 measured levels in insulators, which are less surely assigned, HSE06 gave a value for 7, and was 0.54 eV off on average (8% of the insulator's calculated gap), mostly too low. That missed our marks, but beat predicting no change between like cases. Against 36 measured valence offsets at insulators, HSE06 was 0.73 eV off on average (36% of their size), mostly too low. That missed our marks, but beat predicting no change between like cases. HSE06's isotropic hyperfine couplings were a median of 22% from 9 measured ones. That missed our marks, but beat predicting no change between like cases. This stack's HSE06 barrier for holes from GaN into amorphous Al₂O₃, at its (0001) face, is 0.65 eV (60%) under the median of 5 laboratories' measurements, which span 1.4 eV. This stack's HSE06 barrier for holes from GaN into amorphous Al₂O₃, at its (000-1) face, is 0.56 eV (28%) under one laboratory's measurement. This stack's HSE06 barrier for electrons from GaN into amorphous Al₂O₃, at its (0001) face, is 0.40 eV (18%) under one laboratory's measurement. A 4×4 k-mesh moved r²SCAN's formation energies of seven defects by up to 0.03 eV (about 1%) in a stack on Si that is 12 Å wide, and a Si vacancy's by 0.18 eV (about 5%) in one of 11 Å. The search for forms had one round unless the method says two, and it can miss a lower one, above all in a glass. After one round, a harder search put some charge over 0.1 eV lower in r²SCAN in 18 of 70 random defects, by 0.55 eV on average (19% of those formation energies) and up to 1.3. After two, a third round did so in 8 of 50 others, by 0.47 eV on average (23% of those formation energies) and up to 1.0. A state with fewer than two unpaired electrons had our DFT code's light search for lower electronic states, and its standard one lowered none of 180 such states. In 139 defects, VASP's r²SCAN levels on the same structures differed by 0.02 eV on average (0.8% of the first layer's HSE06 gap).", "notes": ["None of the other charges that were tried gave HSE06 a deep level in that range. This cell can't show a shallow level."], "conventions": "Edges, levels and orbitals count from each functional's own valence edge of GaN, where that layer comes nearest to the defect. A formation energy has the Fermi level there, and exchanges atoms with O₂ molecules and N₂ molecules. Atoms keep their numbers in the clean stack. The near atoms' places count from the defect's centre, with z across the layers. Each is at its periodic image nearest that, so a bond may cross the cell's edge. An IAO charge is an atom's charge in our DFT code's intrinsic atomic orbitals.", "the_site_in_the_clean_stack_in_HSE06": {"atoms": [{"atom": "N71", "bonds_angstrom": ["Ga 1.941", "Ga 1.944", "Ga 1.946", "Ga 1.952"], "bond_angles_degrees": [108.7, 109.3, 109.4, 109.5, 109.9, 110.0], "iao_charge": -0.85}]}, "band_edges_eV": {"HSE06": {"GaN": {"valence": 0.0, "conduction": 3.21}, "amorphous Al₂O₃": {"valence": -1.5, "conduction": 3.94}}, "HISS": {"GaN": {"valence": 0.0, "conduction": 4.06}, "amorphous Al₂O₃": {"valence": -1.75, "conduction": 4.76}}, "TASK": {"GaN": {"valence": 0.0, "conduction": 3.11}, "amorphous Al₂O₃": {"valence": -1.33, "conduction": 4.78}}, "r²SCAN": {"GaN": {"valence": 0.0, "conduction": 2.36}, "amorphous Al₂O₃": {"valence": -1.21, "conduction": 3.16}}, "G₀W₀ from HSE06, in the bulk crystal, on HSE06's scale, with no like correction to the defect's levels": {"known_error": "G₀W₀'s edges aren't shown to be better than the hybrids'. It has no vertex terms or vibrations, its gap of Si is 1.41 eV, or 26% over the 1.12 measured at room temperature, and a start from r²SCAN made seven crystals' gaps 6 to 15% narrower.", "GaN": {"valence": -0.8, "conduction": 3.11}}}, "lowest held charges as the Fermi level rises through the gap of GaN": {"HSE06": ["+1"], "HISS": ["+1"], "TASK": ["+1"], "r²SCAN": ["+1"]}, "charge_states": [{"charge": "+1", "formation_energy_eV": {"HSE06": -4.09, "HISS": -4.54, "r²SCAN": -3.56}, "in_HSE06": {"net_spin_moment_mu_B": 0, "atoms": [{"atom": "O286", "bonds_angstrom": {"Ga85": 2.02, "Ga86": 2.024, "Ga89": 2.029, "Ga56": 2.048}, "bond_angles_degrees": [108.4, 109.2, 109.6, 109.6, 110.0, 110.0], "iao_charge": -0.7}], "new_bonds_angstrom": {"Ga56–O286": 2.05, "Ga85–O286": 2.02, "Ga86–O286": 2.02, "Ga89–O286": 2.03}, "largest_move_of_a_host_atom_angstrom": {"within 5 Å": 0.1, "beyond": 0.03}, "included_correction_for_periodic_images_eV": 0.11, "near_atoms_angstrom": {"O286": [0.0, 0.0, 0.0], "Ga85": [-0.46, -1.85, 0.66], "Ga86": [-1.38, 1.33, 0.66], "Ga89": [1.84, 0.53, 0.68], "Ga56": [-0.01, -0.02, -2.05], "N44": [1.76, 0.5, -2.54], "N41": [-1.32, 1.27, -2.56], "N100": [-0.43, -1.77, 2.57], "N101": [-1.3, 1.29, 2.57], "N70": [0.89, -3.04, 0.01], "N104": [1.75, 0.5, 2.6], "N67": [-2.2, -2.28, -0.02], "N68": [-3.08, 0.76, 0.0], "N74": [2.2, 2.29, 0.02], "N73": [3.08, -0.77, 0.02], "N72": [-0.87, 3.06, 0.03], "N40": [-0.45, -1.79, -2.62]}}, "change of HSE06's formation energy in a cell of twice the area, eV": 0.01}], "to_add_to_HSE06's_formation_energies_eV": {"with N from GaN that is in equilibrium with the element Ga": -1.12, "with O from amorphous Al₂O₃ that is in equilibrium with the element Al": 5.0}, "HSE06's levels beyond that range, without the electronic search, eV": {"+1/−1": 3.94}, "charges_tried_and_not_held": {"HSE06": {"0": "an electron lay in the stack's own empty states, wholly or in part"}, "r²SCAN": {"0": "an electron lay in the stack's own empty states, wholly or in part"}}, "agreement_of_the_functionals": {"formation_energies_of_one_sign": "1 of 1"}, "run_times": ["r²SCAN relaxation in our DFT code, 7 runs (285 atoms): 92 to 370 s each on 16 vCPUs (AMD EPYC, Intel Xeon).", "search of the defect's forms with the learned potential PET-MAD, 2 runs (285 atoms): 219 to 437 s each on 16 vCPUs (AMD EPYC).", "r²SCAN single point with a search for lower states in our DFT code, 2 runs (285 atoms): 141 to 211 s each on 16 vCPUs (AMD EPYC, Intel Xeon 6975P-C).", "r²SCAN rough single points on the proposed forms in our DFT code, 2 runs (285 atoms): 95 to 127 s each on 16 vCPUs (AMD EPYC).", "relaxations with a learned potential, and not DFT, 2 runs (285 atoms): 6 to 8 s each on one shared H100.", "HSE06 relaxation in our DFT code, 4 runs (285 atoms): 342 to 952 s each on 16 vCPUs (AMD EPYC, Intel Xeon).", "HSE06 single point with a search for lower states in our DFT code, 2 runs (285 atoms): 611 to 2,336 s each on 32 vCPUs (AMD EPYC, Intel Xeon).", "HSE06 relaxation in our DFT code (285 atoms): 748 s on 32 vCPUs (Intel Xeon).", "HISS single point with a search for lower states in our DFT code, 2 runs (285 atoms): 607 to 2,802 s each on 32 vCPUs (AMD EPYC, Intel Xeon).", "TASK single point with a search for lower states in our DFT code, 2 runs (285 atoms): 132 to 275 s each on 16 vCPUs (AMD EPYC, Intel Xeon).", "HSE06 relaxation in our DFT code (570 atoms): 684 s on 60 vCPUs (Intel Xeon).", "HSE06 relaxation in our DFT code (570 atoms): 38 s on one H100."]}